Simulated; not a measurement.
{"formula": "NiFe2O4", "space_group": "Imma", "property": "the paramagnet's gap, local moments and mass enhancement, from its d electrons' repulsion", "method": {"name": "DFT+DMFT, starting from the crystal as relaxed in r²SCAN+U (U = 2.4 eV on Ni and 2.5 eV on Fe)", "program": "w2dynamics 1.1.5; Quantum ESPRESSO 7.5; TRIQS 4.0.2", "settings": {"double_counting": "following", "bands": "pbesol", "kelvin": 600, "anion_u": true}, "run_in": "PBEsol+DMFT at 600 K", "by_quantity": ["band gap: PBEsol+DMFT at 600 K, paramagnetic"], "in_general": "Dynamical mean-field theory solves open d shells' density–density repulsion by quantum Monte Carlo, without magnetic order, spin–orbit coupling or correlations between atoms. It starts from DFT, with a fixed U lowering anions' p levels. U is from linear response (±0.5 eV), and J 70% of the atom's. Gaps are mostly within 1 eV of measurement (Fe₂O₃'s is nearly doubled), γ within about threefold. Some Mott insulators stay metallic. This calculation starts from PBEsol's bands. In our tests its gaps on r²SCAN's and PBEsol's bands differed by up to about 0.8 eV, either way. On r²SCAN's its γ was lower in 9 of 10 metals, typically by 15%, and so further below measurement in 8. On r²SCAN's bands over a third of the high-spin oxides of Mn, Fe and Co didn't settle, and so got no values. On PBEsol's, the fluoride MnF₂'s gap is 2 to 4 eV too narrow. Quantum ESPRESSO gives the bands and U. TRIQS gives the orbitals and lattice sums, and w2dynamics the Monte Carlo, which TRIQS repeats. Our own scripts run the loop, fit the self-energy, and derive gaps, masses and γ.", "caveats": ["A broad band may give none, though it holds many states. The gap is found from a self-energy that is continued from imaginary frequencies, so gaps that differ by under about 0.4 eV may differ only by noise.", "Hund's coupling, the double counting and the use of a U on anions were chosen here to suit measured gaps, masses and heat capacities, perhaps including this crystal's.", "The real crystal is a cubic inverse spinel, with Ni and Fe mixed on the octahedral sites. This is an ordered model of it, in Imma, whose a and b axes lie at 45° to the cube's."]}, "structure": {"cell": {"a": 5.931, "b": 5.904, "c": 8.333}, "sites": [["Ni", "4a", 0, 0, 0], ["Fe", "4c", 0.25, 0.25, 0.25], ["Fe", "4e", 0, 0.25, 0.6211], ["O", "8h", 0, 0.0145, 0.2481], ["O", "8i", 0.2411, 0.25, 0.0095]], "relaxed_in": "r²SCAN+U (U = 2.4 eV on Ni and 2.5 eV on Fe)", "starting_structure": "a calculated one from the Materials Project"}, "values": {"paramagnet's_state_by_DMFT_(insulator_semimetal_bad_metal_damped_metal_or_Fermi_liquid)": "insulator", "paramagnet's_gap_by_DMFT_in_eV": 4.4, "magnetic_ions'_share_of_the_states_at_the_poorer_edge_of_the_gap_by_DMFT_taken_as_0_if_there_is_no_gap_or_a_wide_band_sets_it_in_%": 35, "mass_enhancement_by_DMFT": null, "electronic_heat_capacity_coefficient_γ_by_DMFT_per_formula_unit_in_mJ/(mol_K²)": null, "paramagnet's_largest_lasting_local_moment_along_one_axis_by_DMFT_in_μB": 4.7, "largest_instantaneous_local_moment_along_one_axis_by_DMFT_in_μB": 4.76}, "notes_on_the_results": {"notes": ["DFT+DMFT of the paramagnet at 600 K, by w2dynamics and TRIQS on Quantum ESPRESSO's PBEsol bands without spin. The p levels are lowered by a fixed U, from linear response in other compounds: 8 eV on O. The d shells have U from linear response and J at 70% of the free atom's: 8.7 and 0.93 eV for Ni; 7.2 and 0.82 eV for Fe1; 7.3 and 0.82 eV for Fe2.", "The paramagnet is an insulator, with a gap of 4.4 eV, where the bands have none. In their nearest 0.5 eV, the main bodies of states are 10% Ni d, 24% Fe1 d and 11% Fe2 d on the filled side and 21% Ni d, 28% Fe1 d and 46% Fe2 d on the empty one.", "Ni's d shell holds 8.14 electrons with its share of the bonds (8.31 in the bands), and that number fluctuates by ±0.37. Electrons in each orbital, lowest level first (x lies along a, and z at right angles to a and b): t₂g 2.00; t₂g 2.00; t₂g (dxz) 2.00; eg (dxy) 1.07; eg (dz²) 1.07.", "Ni's moment is 1.89 μB at any instant, as a root mean square along one axis, and 1.85 μB of that lasts rather than being screened. Its d states peak at about −3.7 and +2.4 eV from the middle of the gap.", "Fe1's d shell holds 5.25 electrons with its share of the bonds (6.22 in the bands), and that number fluctuates by ±0.47. Electrons in each orbital, lowest level first (x lies along a, and z at right angles to a and b): t₂g 1.03; t₂g (dyz) 1.03; t₂g 1.02; eg (dxy) 1.09; eg (dz²) 1.09.", "Fe1's moment is 4.76 μB at any instant, as a root mean square along one axis, and 4.73 μB of that lasts rather than being screened. Its d states peak at about −4.6, −2.4, +2.6 and +3.2 eV from the middle of the gap.", "Fe2's d shell holds 5.27 electrons with its share of the bonds (6.19 in the bands), and that number fluctuates by ±0.49. Electrons in each orbital, lowest level first (x lies along a, and z at right angles to a and b): e (dxy) 1.03; e (dz²) 1.03; t₂ (dyz) 1.07; t₂ (dx²−y²) 1.07; t₂ (dxz) 1.07.", "Fe2's moment is 4.74 μB at any instant, as a root mean square along one axis, and 4.71 μB of that lasts rather than being screened. Its d states peak at about −3.2 and +2.5 eV from the middle of the gap. Peaks that lie over 1 eV away are rough, and may merge. A broad band may give none, though it holds many states. The gap is found from a self-energy that is continued from imaginary frequencies, so gaps that differ by under about 0.4 eV may differ only by noise."]}, "run_times": {"this_calculation": ["Quantum ESPRESSO, DFPT@PBEsol linear-response Hubbard U with its ground state (14 atoms, 3 perturbed atoms, coarse k- and q-meshes): 1.9 h on 16 vCPUs (AMD EPYC)."]}}